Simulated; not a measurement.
{"formula": "BaAgInF6", "space_group": "P312", "property": "Seebeck coefficient against doping and temperature", "of": {"carriers": "electrons"}, "method": {"name": "Boltzmann equation at a constant relaxation time, on r²SCAN's bands with spin–orbit coupling", "program": "The DFT code and BoltzTraP2 26.3.1", "known_error": "In our only tests with gaps over 1 eV in r²SCAN, on three oxides and TiCoSb, whose gaps reach 2.2 eV, it fell short of all 14 measured coefficients, typically by a third."}, "notes": ["BoltzTraP2 interpolated the bands from 59 k-points that symmetry leaves distinct, and misses further points near the edges by about 1 meV.", "Each mass is that of one parabolic band with as many electrons and the same conductivity or Seebeck coefficient.", "The values without an axis are for grains of all orientations side by side.", "While one sign of carrier conducts, the coefficient depends on how the relaxation time changes with energy, and not on its length. The second set of values has scattering in proportion to the density of states, which in doped crystals missed measurements by more, nearly always falling short, and sometimes had the wrong sign.", "The highest power factor is sought among the dopings of 10¹⁷ to 10²¹ per cm³ that give the coefficient the carriers' own sign, and leave the Fermi level within 0.5 eV of the gap.", "Doping only moves the Fermi level in the static crystal's bands, which is crude at 10²¹ per cm³. Phonon drag and polarons are left out, and whether the crystal can be so doped or so heated isn't calculated.", "The remaining notes are on the crystal's structure and ground state.", "r²SCAN puts Cu's and Ag's filled d levels too high, so such a compound's gap is typically 1 to 2 eV too narrow, and can close."], "caution": "Some of these results are doubtful; see the notes after them.", "values": {"net_doping_per_cm3": [1e+18, 1e+19, 1e+20, 1e+21], "seebeck_coefficient_microvolt_per_K": {"300 K": [-425, -233, -79, null], "600 K": [-515, -319, -140, null], "900 K": [-569, -371, -184, null]}, "seebeck_coefficient_with_scattering_by_density_of_states_microvolt_per_K": {"300 K": [-376, -189, -53, null], "600 K": [-467, -272, -103, null], "900 K": [-519, -323, -141, null]}, "seebeck_coefficient_by_axis_microvolt_per_K": {"a": {"300 K": [-425, -233, -80, null], "600 K": [-516, -320, -141, null], "900 K": [-569, -372, -185, null]}, "c": {"300 K": [-425, -232, -79, null], "600 K": [-514, -318, -139, null], "900 K": [-567, -370, -182, null]}}, "conductivity_over_relaxation_time_1e18_per_ohm_m_s": {"300 K": [0.047, 0.47, 4.6, null], "600 K": [0.046, 0.46, 4.5, null], "900 K": [0.045, 0.45, 4.4, null]}, "conductivity_over_relaxation_time_by_axis_1e18_per_ohm_m_s": {"a": {"300 K": [0.05, 0.49, 4.8, null], "600 K": [0.049, 0.48, 4.8, null], "900 K": [0.048, 0.47, 4.7, null]}, "c": {"300 K": [0.043, 0.43, 4.1, null], "600 K": [0.042, 0.41, 4.0, null], "900 K": [0.04, 0.4, 3.9, null]}}, "fermi_level_above_the_conduction_band_bottom_eV": {"300 K": [-0.06, 0.0, 0.13, null], "600 K": [-0.18, -0.06, 0.11, null], "900 K": [-0.32, -0.14, 0.08, null]}, "conductivity_mass_in_electron_masses": {"300 K": [0.6, 0.6, 0.61, null], "600 K": [0.61, 0.61, 0.62, null], "900 K": [0.62, 0.63, 0.64, null]}, "seebeck_mass_in_electron_masses": {"300 K": [0.59, 0.59, 0.6, null], "600 K": [0.59, 0.59, 0.6, null], "900 K": [0.6, 0.6, 0.6, null]}, "highest_power_factor_over_relaxation_time_1e10_W_per_m_K2_s": {"300 K": 3.2, "600 K": 8.9, "900 K": 16}, "doping_at_that_power_factor_per_cm3": {"300 K": 4e+19, "600 K": 1e+20, "900 K": 2e+20}, "seebeck_coefficient_at_that_power_factor_microvolt_per_K": {"300 K": -131, "600 K": -133, "900 K": -136}, "gap_of_these_bands_eV": 2.81}, "structure": {"cell": {"a": 5.957, "c": 5.416}, "sites": [["Ag", "1a", 0, 0, 0], ["Ba", "1d", "1/3", "2/3", 0.5], ["In", "1e", "2/3", "1/3", 0], ["F", "6l", 0.3793, 0.0431, 0.7828]], "relaxed_in": "r²SCAN", "starting_structure": "a calculated one from the Alexandria database"}, "ground_state": {"method": "r²SCAN", "program": "dft", "energy_above_hull_meV_per_atom": 64, "magnetic_order": "none"}, "notes_on_the_results": {"notes": ["The bands have a gap of 2.81 eV, against a gap of 2.90 eV without spin–orbit coupling.", "Within 0.3 eV of their bottom, the conduction bands have minima at Γ (one valley).", "A null Seebeck coefficient at one doping is where the Fermi level would lie over 0.5 eV beyond the gap, which wasn't calculated."]}, "run_times": {"this_property": ["r²SCAN+SOC single point with band energies, 2 runs (9 atoms, 80 k-points): 13 s (bands at 44 k-points) and 14 s (bands at 55 k-points) on 16 vCPUs (AMD EPYC).", "BoltzTraP2, band interpolation and Boltzmann transport (9 atoms, 12 bands, 59 irreducible k-points): 5 s on 4 vCPUs (AMD EPYC).", "BoltzTraP2, band interpolation and search for valleys (9 atoms, 12 bands, 59 irreducible k-points): 3 s on 4 vCPUs (AMD EPYC).", "Together these used 7.7 vCPU-minutes."]}}